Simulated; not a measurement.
{"formula": "Na4ZnTeO6", "space_group": "C2", "property": "effective masses", "method": {"name": "r²SCAN without spin–orbit coupling or phonons, as the bare bands' conductivity masses, averaged over each edge's carriers at 300 K", "program": "The DFT code and BoltzTraP2 26.3.1", "known_error": "We have no test on bands as narrow as its holes', whose masses depend strongly on the functional, and whose real carriers often hop as small polarons, while in our tests the electrons' masses of 12 semiconductors were 8% off HSE06's."}, "notes": ["A carrier's mass is the harmonic mean over directions.", "The distance to the next band is the least at one k-point, among the states within 0.1 eV of the edge.", "Coordinates of k are in the reciprocal axes of the conventional cell.", "The remaining notes are on the crystal's structure and ground state.", "The gap in r²SCAN is typically 20 to 30% too narrow, by our tests."], "structure": {"cell": {"a": 5.472, "b": 9.416, "c": 5.66, "beta": 109.43}, "sites": [["Na", "2a", 0, 0, 0], ["Na", "2a", 0, 0.3189, 0], ["Na", "2a", 0, 0.6683, 0], ["Na", "2b", 0, 0.1609, 0.5], ["Zn", "2b", 0, 0.8291, 0.5], ["Te", "2b", 0, 0.494, 0.5], ["O", "4c", 0.2019, 0.6477, 0.7096], ["O", "4c", 0.2233, 0.4838, 0.295], ["O", "4c", 0.2328, 0.3522, 0.7113]], "relaxed_in": "r²SCAN", "starting_structure": "a calculated one from the Open Quantum Materials Database"}, "values": {"electron_mass_mₑ": 0.42, "electron_masses_by_direction_mₑ": {"at 5° from the normal to the bc plane": 0.4, "along b": 0.41, "at 5° from c": 0.44}, "electron_density_of_states_mass_mₑ": 0.41, "effective_density_of_conduction_states_at_300_K_per_cm3": 6.5e+18, "conduction_bottom_at": "Γ", "distance_to_the_next_conduction_band_eV": 3.84, "hole_mass_mₑ": 11, "hole_masses_by_direction_mₑ": {"at 17° from [101]": 8.5, "along b": 11, "at 15° from [10−1]": 14}, "hole_density_of_states_mass_mₑ": 19, "effective_density_of_valence_states_at_300_K_per_cm3": 2e+21, "valence_top_at": "near k = (0.59, 0.04, −0.61)", "distance_to_the_next_valence_band_eV": 0.0}, "ground_state": {"method": "r²SCAN", "program": "dft", "energy_above_hull_meV_per_atom": 0, "magnetic_order": "none"}, "run_times": {"this_property": ["r²SCAN single point with band energies, 5 runs (12 atoms, 84 k-points): from 13 s (bands at 129 k-points) to 21 s (bands at 320 k-points) on 16 vCPUs (Intel Xeon), summing to 92 s.", "r²SCAN single point with band energies (12 atoms, 84 k-points, bands at 1 k-point): 12 s on 4 vCPUs (Intel Xeon).", "BoltzTraP2, band interpolation and Boltzmann transport (12 atoms, 3 bands, 517 irreducible k-points): 7 s on 4 vCPUs (AMD EPYC).", "Together these used 26 vCPU-minutes."]}}